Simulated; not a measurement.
{"formula": "Sr2RhAs", "space_group": "P2_1/m", "property": "orbital make-up of the electronic states", "method": {"name": "r²SCAN+rVV10, with Löwdin's projections of the states", "program": "our DFT code", "known_error": "In our tests on 61 crystals, our DFT code and VASP agreed within 0.05 eV on a centre and 1 point on a share nine times in ten, but another choice of orbitals often changes a share by 10 to 60% of itself, and typically moves a centre by 0.1 eV, or by 0.3 for an early metal's d and 0.7 for a metal's p."}, "notes": ["Our DFT code projects the states on free atoms' orbitals, made orthogonal by Löwdin's method, and our own script averages over energy, so counts and shares are approximate.", "A shell's centre is the mean energy of the middle 80% of its filled states, over all its element's atoms, and its marks are the means around their 10% and 90% points. Its count includes its share of the bonds, so a formally empty shell has one too.", "Energies are from the Fermi level, and states are counted down to −12 eV, or −17 for As 4s and As 4p. A shell may have gaps between its marks, so its centre is a mean and needn't be a level. Weight in a distant band can pull a mark far out, and the centre too.", "Densities of states are of both spins, and are converged to about 5%, except beside narrow peaks and in dips. Those at the Fermi level are averaged over about 0.1 eV, so beside a steep edge they take in its tail.", "The rest of the states lies in shells that aren't named, such as most elements' outer s, or in no orbital, as between the atoms. Most metals' empty p shells aren't projected on, so their neighbours' counts and shares take in part of that weight.", "The empty d shell of Sr is projected on for the shares, and not for the counts.", "The d shell of Sr is wide enough to take in part of the neighbours' states, so its weight at the Fermi level can be too high."], "caution": "The crystal's structure or ground state is in some doubt; see the notes after the results.", "structure": {"cell": {"a": 5.541, "b": 4.618, "c": 8.562, "beta": 100.78}, "sites": [["Sr", "2e", 0.2136, 0.25, 0.4339], ["Sr", "2e", 0.7249, 0.25, 0.9203], ["Rh", "2e", 0.1867, 0.25, 0.7705], ["As", "2e", 0.6786, 0.25, 0.2702]], "relaxed_in": "r²SCAN+rVV10", "starting_structure": "a calculated one from the Alexandria database"}, "values": {"filled_shells": {"Rh 4d": {"electrons_per_atom": 8.9, "centre_eV": -1.9, "lower_mark_eV": -3.6, "upper_mark_eV": -0.9}, "As 4s": {"electrons_per_atom": 1.7, "centre_eV": -11.03, "lower_mark_eV": -11.3, "upper_mark_eV": -9.1}, "As 4p": {"electrons_per_atom": 4.4, "centre_eV": -3.03, "lower_mark_eV": -4.4, "upper_mark_eV": -0.8}}, "states_at_the_fermi_level_per_eV_per_atom": 0.1, "mean_states_per_eV_per_atom_in_ranges_from_the_fermi_level": {"−1.5 to 0 eV": 0.71, "−0.3 to 0 eV": 0.21, "0 to 0.3 eV": 0.19, "0 to 1.5 eV": 0.56}, "shares_at_the_fermi_level_percent": {"Sr 4d": 32, "Rh 4d": 25, "As 4p": 20, "As 4s": 1, "the rest": 22}, "states_at_the_fermi_level_per_eV_per_atom_of_its_element": {"Sr 4d": 0.067, "Rh 4d": 0.1, "As 4s": 0.004, "As 4p": 0.082}}, "ground_state": {"method": "r²SCAN+rVV10", "program": "our DFT code", "energy_above_hull_meV_per_atom": 132, "magnetic_order": "none"}, "notes_on_the_results": {"notes": ["Within 1.5 eV of the Fermi level the density of states, per eV and atom and averaged over about 0.1 eV, is highest (1.92) at −1.25 eV. It stays above half of that from −1.38 to −1.12 eV. Within 1.5 eV of the Fermi level it is lowest (0.075) at −0.05 eV.", "The remaining notes are on the crystal's structure and ground state.", "The ground state's bands, in r²SCAN+rVV10, touch or overlap only slightly, and that functional can close a real gap."]}, "run_times": {"this_property": ["Our DFT code, r²SCAN+rVV10 single point with density of states, 2 runs (8 atoms, 280 k-points, 1,344-point k-mesh for the density of states): 39 to 43 s each on 16 vCPUs (Intel Xeon).", "Of these, the runs added for the analysis of the shells (methods run: r²SCAN+rVV10) used 11 vCPU-minutes.", "Of these, the runs added for the analysis of the Fermi level (methods run: r²SCAN+rVV10) used 10 vCPU-minutes.", "A calculation may also rest on runs that weren't added for it."]}}